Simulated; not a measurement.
{"formula": "K4Er3ScO8", "space_group": "R-3m", "property": "point defect", "of": {"defect": "N on O's site", "site": ["O", "18h", 0.1617, 0.8383, 0.5607]}, "method": {"name": "r²SCAN supercell at one k-point, searched from several starting structures in PBEsol, relaxed in VASP, given its energies by single points in our DFT code, corrected for its size, and set against HSE06's band edges", "program": "VASP 6.6.1 for the supercells' structures, with our DFT code for their energies, our DFT code for the band edges and the permittivity, and pydefect 0.10.1 for the correction", "known_error": "Twenty-four acceptors' levels were 0.26 eV from measured ones on average, and mostly too deep; formation energies were 0.5 eV off for Schottky and Frenkel pairs, nearly all in halides, and a like calculation of neutral oxygen vacancies was 0.8 eV off. All those tests but the oxygen vacancies' had VASP's energies for the supercells, and not our DFT code's. The cells weren't relaxed again in our DFT code, which would usually change the energies only slightly. A capture's relaxation and emission peak are more sensitive to that."}, "notes": ["Aligned by the mean electrostatic potential, HSE06's valence-band top lies 0.72 eV below r²SCAN's, and its conduction-band bottom 0.38 eV above r²SCAN's, whose gap is 4.40 eV with the supercell's settings. The 4f electrons of Er are held in the core, so any band edge, level or trapping that they would bring is left out. Unless it is said below, a deep level stays put while those edges move, so its depth changes by that edge's shift.", "No charge more positive than +3 was calculated, though it may reach one, so a level may be missing, and the formation energy too high. Each charge's spin was chosen at a k-point that splits degenerate levels, and in PBEsol unless another came close there, so a higher one may be the true one. Only the nearest neighbours are listed, so longer bonds may be left out. HSE06 often makes so wide a gap too narrow, by a few tenths of an eV or, in the widest, by over 2 eV, so levels may lie further from one edge or both than is given, and one just inside the true gap may be missed. The edges' error also passes into the formation energies of charged states, and of those with a shallow or localised carrier.", "The remaining notes are on the crystal's structure and ground state.", "Er is calculated as trivalent, with its 4f electrons held in the core, so their moment and levels are left out. Its PAW file is pslibrary's, regenerated with an added f projector that was set by agreement with VASP.", "The gap in r²SCAN is usually too narrow, but the 4f levels that are left out, above all Pr's and Tb's, can really lie inside a wide gap, and make the real one narrower still."], "structure": {"cell": {"a": 6.724, "c": 18.493}, "sites": [["K", "3a", 0, 0, 0], ["K", "9e", 0.5, 0, 0], ["Er", "9d", 0.5, 0, 0.5], ["Sc", "3b", 0, 0, 0.5], ["O", "6c", 0, 0, 0.2285], ["O", "18h", 0.1617, 0.8383, 0.5607]], "relaxed_in": "r²SCAN", "starting_structure": "a calculated one from the Alexandria database"}, "values": {"host_band_gap_eV": 5.5, "stable_charges": [3, 1, 0, -1], "further_charges_may_be_stable": true, "transition_levels": [{"charges": "+3/+1", "above_valence_band_eV": null, "below_conduction_band_eV": null}, {"charges": "+1/0", "above_valence_band_eV": null, "below_conduction_band_eV": null}, {"charges": "0/-1", "above_valence_band_eV": 2.34, "below_conduction_band_eV": 3.16}], "formation_energy_with_fermi_level_at_valence_band_top_eV": {"+3": null, "+2": 0.5, "+1": null, "0": 2.29, "-1": 4.62}, "formation_energy_with_fermi_level_in_mid_gap_eV": 1.87, "growth_for_these_energies": {"favours_the_defect": "most", "chemical_potentials_from_elements_at_0_K_eV": {"N": -1.03, "O": -4.38}, "in_equilibrium_with": ["the phases into which the crystal would decompose, in its place", "elemental K", "N₂ gas at 1000 K and 1 bar", "solid KScO₂ from the Materials Project", "solid ScN from the Materials Project"]}, "unpaired_electrons": {"+3": null, "+1": null, "0": 1, "-1": 0}, "capture_of_a_carrier": {"charge_before": 0, "captures": "electron", "zero_phonon_line_eV": 3.16, "relaxation_energy_eV": 1.16, "mean_phonon_energy_meV": 48, "huang_rhys_factor": null, "classical_barrier_to_nonradiative_capture_eV": null, "emission_peak_if_radiative_eV": 2.01, "emission_width_at_300_K_eV": 0.65}}, "ground_state": {"method": "r²SCAN", "program": "our DFT code", "energy_above_hull_meV_per_atom": 11, "magnetic_order_without_4f_moments": "none"}, "notes_on_the_results": {"notes": ["Charges from +3 to −1 were calculated, in a supercell of 64 atoms whose images lie 9.9 Å apart. There, at one mean-value k-point, away from Γ, VASP relaxed 21 defect structures with PBEsol, and then, with r²SCAN, the best at each charge that the defect held. A relaxation stops, often at its first step in the second functional, once it is predicted to gain under 4 meV more in the first or 8 meV in the second, and that gain is counted. One that runs out of steps may have up to 50 meV left. The size correction (after Kumagai and Oba) uses a static permittivity of 8.7 to 18.5 by axis. Of two sites it is on the one that is lowest at a charge of −1, by 0.19 eV in PBEsol. Its other charges were started only there, and on another site its levels may differ.", "The formation energies and levels are from single points in our DFT code with r²SCAN, at the same k-point, on the structures that VASP relaxed: the perfect cell's and the defect's at charges of +3, +2, +1, 0 and −1. The elements' energies are our DFT code's too, as the chemical potentials are. The structures, the spins, the orbitals that decide which states count and the relaxation that follows a capture are VASP's. So are r²SCAN's own gap and band edges above, and the energy by which the perfect crystal traps a carrier, which therefore compares only roughly with the energies here. Our DFT code holds the 4f electrons of Er in the core too, with an f projector that was set by agreement with VASP.", "At a charge of −1, it has 1 Sc at 2.06 Å, 2 Er at 2.23 Å and 3 K at 2.74 to 2.81 Å, where O had 1 Sc at 2.19 Å, 2 Er at 2.27 Å and 3 K at 2.74 to 2.80 Å. At a charge of 0, with one unpaired electron and 70% of the atoms' spin on one N, it has 1 Sc at 2.25 Å, 2 Er at 2.34 Å and 3 K at 2.73 to 2.81 Å, where O had 1 Sc at 2.19 Å, 2 Er at 2.27 Å and 3 K at 2.74 to 2.80 Å. At a charge of +1, with two unpaired electrons and 69% of the atoms' spin on one N, it has 1 Sc at 2.29 Å, 2 Er at 2.47 Å and 3 K at 2.74 to 2.89 Å, where O had 1 Sc at 2.19 Å, 2 Er at 2.27 Å and 3 K at 2.74 to 2.80 Å. At a charge of +3, it has 2 O at 1.49 Å, 1 Sc at 2.04 Å and 2 Er at 2.42 to 2.46 Å, where O had 1 Sc at 2.19 Å, 2 Er at 2.27 Å and 3 K at 2.74 to 2.80 Å (of which 3 K are now 3.71 to 4.09 Å away), and lies 1.4 Å off the site.", "These energies put the crystal 11 meV per atom above its competing phases of other formulas, which is within the functional's error, so it is taken as level with them, which narrows the chemical potentials' range or fixes them.", "At a charge of 0 the defect can capture an electron from the conduction-band bottom, which frees 3.16 eV. The atoms then move, by 2.2 amu^½ Å in mass-weighted distance, and give 1.16 eV to phonons, so the emission peaks at 2.01 eV. Of that relaxation, 0.45 eV is the correction for the cell's size, mostly for the ions' polarisation beyond it. The motion and its forces are only those within the cell. By the forces that set off that motion, the phonons' mean energy is 48 meV. That makes the band 0.55 eV wide at half its height in the cold, and 0.65 eV at 300 K. The classical barrier to capture and the Huang–Rhys factor are too sensitive to the small forces that were left on the initial structure to be given. Any error in HSE06's gap passes into these energies. Stiff modes rule the phonons' mean energy, so a Huang–Rhys factor made from it would be a lower bound. The electron is taken from its band's edge, though by this method it first traps itself in this crystal, by 0.35 eV, which would lower the zero-phonon line by as much. In our tests in GaN, this method's emission peaks were 0.15 to 0.9 eV too low.", "N₂ and O₂ are taken as no richer than at 1000 K and 1 bar, and all else is at 0 K. With the Fermi level near enough to the valence-band top, or less than 0.88 eV below the conduction-band bottom, its energy is below zero, so it would form until it had pushed the Fermi level back.", "With two or more holes, this defect may have a lower structure than the search found, since the atoms around it can then bond or move in more ways than were tried. So the values that this is likeliest to change aren't given, and the others are for the structures that were found."]}, "run_times": {"this_property": ["Our DFT code, r²SCAN single point (16 atoms, 50 k-points): 3 s on 4 vCPUs (AMD EPYC).", "Our DFT code, HSE06 single point with band energies (16 atoms, 25 k-points, bands at 1 k-point): 52 s on 16 vCPUs (Intel Xeon).", "Our DFT code, r²SCAN single point with band energies (16 atoms, 108 k-points, bands at 4 k-points): 19 s on 4 vCPUs (Intel Xeon).", "Our DFT code, r²SCAN DFPT Γ-point phonons, permittivity and Born charges with their ground state (16 atoms, 50 k-points, 72-point k-mesh for the field's response in a reduced basis): 8.0 min on 16 vCPUs (Intel Xeon).", "pydefect, finite-size charge corrections, 24 runs: 2 to 3 s each on 4 vCPUs (AMD EPYC), summing to 67 s.", "Our DFT code, r²SCAN single point, 6 runs (64 atoms, 1 k-point): from 9 s (charged cell) to 22 s (spin-polarised) on 16 vCPUs (Intel Xeon), summing to 91 s.", "Its runs, timed or not, include those on the perfect crystal, and any on an element, but not those behind its hull of competing phases."]}}